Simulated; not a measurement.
{"what": "Modifying a surface, as before an etch: O replaced by S, on a rearranged form of bare β-Ga₂O₃(010)", "coverage": "7 exchanges in the cell, which is 5.1 per nm², or 7/2 for each (1×1) cell of the unreconstructed face", "series": "The coverage changes, through 1, 4, 7, 10 and 14 in the cell.", "method": "Plane-wave PAW DFT in our DFT code, with a smooth cutoff centred on 570 eV, a Γ-centred 2×2 mesh, a dipole correction, and Gaussian smearing of 0.02 eV, extrapolated to zero. Slabs and gases were relaxed in r²SCAN+rVV10. RPBE, rev-vdW-DF2 and HSE06 are single points on the r²SCAN+rVV10 structures and lattice, and of those only rev-vdW-DF2 has dispersion. The cell keeps the untreated lattice, so a modified layer can be strained. Energies have no zero-point, thermal or spin–orbit terms, and none is a barrier. Each slab's energy had a search for lower electronic states, spin-polarised ones included (a lighter one in HSE06). Each gas is the lowest of a few shapes, in each functional's own lowest spin, which needn't be the measured ground state.", "starting_surface": "Ga₄₈O₇₂, over 137.4 Å². The slab was cut from the bulk crystal, with 6 planes, of which the lowest 2 are held. Its back is bare and relaxed. All that, and any count in its name, describes the surface as it was first made. A further search with nothing added, on learned potentials and then in DFT, found a rearranged form, which is the start here. Its energy against the first, in eV a cell, is -1.19 in r²SCAN+rVV10, -2.11 in RPBE and -1.30 in rev-vdW-DF2. Back bonds broken: 10 Ga–O. New ones: 14 Ga–O. Atoms other than H, N, O, S and halogens that lie over 1.2 Å from the first places that they best match: 4 Ga (up to 4.7 Å). Its top, from which heights count, lies 1.4 Å above the first form's. A real surface needn't have this form.", "search": "Basin hopping with short anneals, on the learned potentials PET-MAD-XS and PET-MAD-S (1.6), which have no spin, tried 7,650 structures, with the added atoms on the surface, in its bonds and beneath it. The lowest from a search that began on the surface as it was first made was a start and a candidate too. The surface's own atoms could move, but none was added or lost beyond the exchange, which fixes only the net composition. A structure didn't count if a molecule had come off, if two like added atoms had bonded, if one lay among the held atoms, or if it stood over 6 Å above the starting top. DFT calculated 17 of them and relaxed 9, with PET-MAD-S choosing the optimiser's steps. The lowest in this cell needn't be the real surface's form, nor one that it can reach.", "known_errors": "This surface's values haven't been checked against measurements. On elemental metals, r²SCAN+rVV10 overbound 14 measured adatoms by a mean 12% of their bonds (0.41 eV), and RPBE erred by 5%. Against nine measured enthalpies of reactions among main-group gases, the bare electronic energies were off by a mean 2% (0.16 eV) in r²SCAN+rVV10, 8% in RPBE, 5% in rev-vdW-DF2 and 2% in HSE06. Against four of tungsten's fluorides, which also lack spin–orbit coupling, r²SCAN+rVV10 overbound by a mean 7% (0.9 eV). Removal energies haven't been checked against measurements, and aren't etch rates. They can jump by several eV between coverages, with how well the hole heals. Of about 1,600 whose remaining atoms another calculation also reached, a fifth were over 10% lower with the rest in its lowest known form. RPBE's removal energies can be far below the others'. In one test each on Si, TiN and HfO₂, relaxing the slabs in RPBE at its own volume raised them by 1, 5 and 19% (up to 0.65 eV), which closed under a fifth of that difference. A second search, twice as hard and from another seed, ended over 0.05 eV a cell above or below the first in 3 of 78 plain overlayers, and in 33 of 76 rebuilt layers. Those 33 differed by a median 3% of the mean reaction energy (0.04 eV), and four by over 10%. On the same structures and one k-point, VASP differed from our DFT code by a mean 0.7% in both 173 reaction energies (0.01 eV) and 100 removal energies (0.03 eV).", "lowest_structure_in_r²SCAN+rVV10": "The added atoms lie on the surface, and break none of its back bonds.", "reaction_energies_eV (negative is downhill)": [{"reaction": "O(surface) + H₂S(g) → S(surface) + H₂O(g)", "mean_from_the_starting_surface": {"r²SCAN+rVV10": -0.96, "RPBE": -0.89, "rev-vdW-DF2": -0.95, "HSE06": -1.0}, "methods_on_its_sign": "they agree", "mean_from_4_to_7_in_the_cell": {"r²SCAN+rVV10": -0.59, "RPBE": -0.52, "rev-vdW-DF2": -0.62, "HSE06": -0.61}}, {"reaction": "O(surface) + 1/2 S₂(g) → S(surface) + 1/2 O₂(g)", "mean_from_the_starting_surface": {"r²SCAN+rVV10": 0.7, "RPBE": 0.71, "rev-vdW-DF2": 0.7, "HSE06": 0.68}, "methods_on_its_sign": "they agree"}], "the_modified_layer": {"about": "All in r²SCAN+rVV10, as means over each group. For the surface's own atoms, two numbers are the values before and after the modification. Bonds are judged by distance. A back bond joins two of the starting surface's atoms, other than H and terminal groups, and counts as broken once it's 25% longer or another atom has gone into it. ICOHP (more negative for a stronger covalent bond, and not a bond energy) and the bond order ICOBI come from our DFT code's own, still provisional projection, and compare only between bonds of the same elements. Bader's charges are left out where their basins are in doubt. Löwdin's depend on the projection, and show only trends.", "added_atoms": [{"atoms": "4 S, bonded to 2 Ga", "height_over_those_Å": 1.25, "Bader_charge_e": -0.88, "Löwdin_charge_e": -0.3, "S–Ga": {"length_Å": 2.216, "range_Å": [2.18, 2.26], "ICOHP_eV": -6.42, "ICOBI": 0.95}}, {"atoms": "3 S, bonded to 3 Ga", "height_over_those_Å": 1.22, "Bader_charge_e": -0.85, "Löwdin_charge_e": -0.15, "S–Ga": {"length_Å": 2.345, "range_Å": [2.22, 2.58], "ICOHP_eV": -4.94, "ICOBI": 0.71}}], "lowest_and_highest_added_atom_over_the_starting_top_Å": [-0.9, 0.46], "mean_distance_to_the_nearest_like_added_atom_Å": {"S": 3.5}, "the_surface's_atoms": [{"atoms": "5 Ga, bonded to 1 S of the added atoms", "rise_Å": 0.01, "Bader_charge_e": [1.96, 1.8], "change_of_Löwdin_charge_e": -0.19, "back_bonds_an_atom": {"before": 4.8, "kept": 3.8, "lost_in_the_exchange": 1.0}, "kept_back_bonds": {"to": "O", "length_Å": [1.94, 1.956], "ICOHP_eV": [-4.75, -4.55], "ICOBI": [0.488, 0.473]}}, {"atoms": "6 Ga, bonded to 2 S of the added atoms", "rise_Å": 0.08, "Bader_charge_e": [1.92, 1.62], "change_of_Löwdin_charge_e": -0.37, "back_bonds_an_atom": {"before": 4.5, "kept": 2.5, "lost_in_the_exchange": 2.0}, "kept_back_bonds": {"to": "O", "length_Å": [1.963, 1.961], "ICOHP_eV": [-4.27, -4.32], "ICOBI": [0.45, 0.467]}}], "broken_back_bonds_in_the_cell": 0}, "levels_eV": {"about": "The edges are the highest filled and lowest empty levels on the mesh, from the vacuum over the top face. The whole slab's are often states of its untreated back, so the upper half's take only levels with a third or more of their weight above about the starting slab's middle, and can jump by 1 eV or more as a level crosses that share. They are a thin slab's, which may be surface states, and aren't the bulk's ionisation energy or electron affinity.", "edges": {"r²SCAN+rVV10": {"before": {"whole_slab": [-7.34, -5.38], "upper_half": [-7.34, -4.66]}, "after": {"whole_slab": [-6.89, -5.41], "upper_half": [-6.89, -4.27]}}, "HSE06": {"before": {"whole_slab": [-8.12, -5.04], "upper_half": [-8.12, -4.31]}, "after": {"whole_slab": [-7.36, -5.1], "upper_half": [-7.36, -3.95]}}}, "rise_of_the_vacuum_level_over_the_held_atoms'_potential": {"r²SCAN+rVV10": 0.14, "RPBE": 0.16, "rev-vdW-DF2": 0.02, "HSE06": 0.16}}, "other_structures": {"others_that_r²SCAN+rVV10_relaxed_to_within_0.01_to_0.2_eV_a_cell": 3, "some_with_other_sites_or_bonds (which needn't be the next lowest)": [{"r²SCAN+rVV10_energy_above_this_one_eV_a_cell": 0.08, "added_atoms": "4 S bonded to 2 Ga; 2 S bonded to 3 Ga; 1 S bonded to 3 Ga, with at least one of those over 0.6 Å above it. Broken bonds of the surface's own: 1."}]}, "structure": {"about": "Relaxed in r²SCAN+rVV10, in Cartesian Å, and without its 80 deepest atoms.", "cell": [[11.595, 0.0, 0.0], [-2.913, 11.854, 0.0], [0.0, 0.0, 27.0]], "added": ["S 4.10 3.85 11.62", "S -1.16 8.13 11.60", "S 10.07 3.92 11.59", "S 4.47 8.05 11.58", "S 1.89 1.68 10.28", "S 7.73 1.84 10.27", "S 6.83 10.05 10.26"], "others": ["Ga 4.31 5.94 11.07", "Ga -1.38 6.03 11.04", "O 8.73 5.89 9.74", "O 5.76 6.03 9.74", "O 2.91 5.84 9.71", "Ga 8.87 3.97 9.68", "O -0.01 6.13 9.67", "Ga 5.65 7.95 9.65", "Ga 3.02 3.92 9.65", "Ga -0.15 8.10 9.61", "O 0.45 9.99 9.59", "Ga 8.72 0.02 9.43", "Ga -0.11 11.72 9.38", "Ga -0.01 4.92 8.34", "Ga 5.78 4.89 8.33", "Ga 2.90 6.99 8.32", "Ga 8.71 6.99 8.31", "O 1.54 3.84 8.25", "O 1.36 8.05 8.22", "O 4.29 0.05 8.20", "O 7.36 3.88 8.20", "O 7.12 8.00 8.18", "O 4.40 11.79 8.15", "O 4.23 3.86 8.15", "O 10.03 3.89 8.14", "O 4.46 8.01 8.14", "O 10.09 0.08 8.12", "O -1.36 8.03 8.10", "Ga 7.09 1.90 8.09", "Ga 1.27 1.87 8.08", "O -1.45 11.78 8.06", "Ga 7.40 9.98 8.06", "Ga 1.50 9.97 8.03"]}, "run_times": ["r²SCAN+rVV10 relaxation of the starting surface in our DFT code, with other functionals' single points, 2 runs (120 atoms): 892 to 924 s each on 16 vCPUs (AMD EPYC, Intel Xeon 6975P-C).", "r²SCAN+rVV10 relaxations of a gas in our DFT code, with other functionals' single points, 4 runs (2 to 3 atoms): 143 to 800 s each on 8 vCPUs (AMD EPYC).", "relaxations with the treatment undone, on the learned potential PET-MAD-S (1.6): 190 s on 16 vCPUs (AMD EPYC 9755).", "HSE06 single points in our DFT code, from r²SCAN+rVV10's states, 2 runs (120 atoms): 2,320 to 2,570 s each on 32 vCPUs (AMD EPYC 9755, Intel Xeon).", "basin hopping on the learned potentials PET-MAD-XS and PET-MAD-S (1.6), 2 runs (120 atoms): 1,930 to 1,985 s each on 16 vCPUs (AMD EPYC).", "r²SCAN+rVV10 relaxations of a coverage's candidates in our DFT code, with other functionals' single points (120 atoms): 2,671 s on 16 vCPUs (AMD EPYC)."]}